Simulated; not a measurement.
{"formula": "Sc6SiP2S3", "space_group": "C2/m", "property": "orbital make-up of the electronic states", "method": {"name": "r²SCAN, with Löwdin's projections of the states", "program": "our DFT code", "known_error": "In our tests on 61 crystals, our DFT code and VASP agreed within 0.05 eV on a centre and 1 point on a share nine times in ten, but another choice of orbitals often changes a share by 10 to 60% of itself, and typically moves a centre by 0.1 eV, or by 0.3 for an early metal's d and 0.7 for a metal's p."}, "notes": ["Our DFT code projects the states on free atoms' orbitals, made orthogonal by Löwdin's method, and our own script averages over energy, so counts and shares are approximate.", "A shell's centre is the mean energy of the middle 80% of its filled states, over all its element's atoms, and its marks are the means around their 10% and 90% points. Its count includes its share of the bonds, so a formally empty shell has one too.", "Energies are from the Fermi level, and states are counted down to −17 eV. A shell may have gaps between its marks, so its centre is a mean and needn't be a level. Weight in a distant band can pull a mark far out, and the centre too.", "Densities of states are of both spins, and are converged to about 5%, except beside narrow peaks and in dips. Those at the Fermi level are averaged over about 0.1 eV, so beside a steep edge they take in its tail.", "The rest of the states lies in shells that aren't named, such as most elements' outer s, or in no orbital, as between the atoms. Most metals' empty p shells aren't projected on, so their neighbours' counts and shares take in part of that weight.", "The d shell of Sc is wide enough to take in part of the neighbours' states, so its weight in the filled states and at the Fermi level can be too high."], "values": {"filled_shells": {"Sc 3d": {"electrons_per_atom": 1.9, "centre_eV": -3.28, "lower_mark_eV": null, "upper_mark_eV": -0.6}, "Si 3p": {"electrons_per_atom": 3.3, "centre_eV": -2.08, "lower_mark_eV": -4.4, "upper_mark_eV": -1.1}, "P 3p": {"electrons_per_atom": 4.1, "centre_eV": -3.45, "lower_mark_eV": -5.2, "upper_mark_eV": -2.3}, "S 3p": {"electrons_per_atom": 4.8, "centre_eV": -5.08, "lower_mark_eV": -6.2, "upper_mark_eV": -3.7}}, "states_at_the_fermi_level_per_eV_per_atom": 0.29, "mean_states_per_eV_per_atom_in_ranges_from_the_fermi_level": {"−1.5 to 0 eV": 0.2, "−0.3 to 0 eV": 0.26, "0 to 0.3 eV": 0.34, "0 to 1.5 eV": 0.62}, "shares_at_the_fermi_level_percent": {"Sc 3d": 82, "S 3p": 5, "Si 3p": 4, "P 3p": 3, "the rest": 7}, "states_at_the_fermi_level_per_eV_per_atom_of_its_element": {"Sc 3d": 0.47, "Si 3p": 0.12, "P 3p": 0.06, "S 3p": 0.055}}, "structure": {"cell": {"a": 16.373, "b": 3.735, "c": 7.519, "beta": 103.65}, "sites": [["Sc", "4i", 0.1655, 0, 0.0882], ["Sc", "4i", 0.1696, 0, 0.5777], ["Sc", "4i", 0.4989, 0, 0.7512], ["Si", "2a", 0, 0, 0], ["P", "4i", 0.3332, 0, 0.6662], ["S", "2c", 0, 0, 0.5], ["S", "4i", 0.3325, 0, 0.1681]], "relaxed_in": "r²SCAN", "starting_structure": "a calculated one from the Alexandria database"}, "ground_state": {"method": "r²SCAN", "program": "our DFT code", "energy_above_hull_meV_per_atom": 20, "magnetic_order": "none"}, "notes_on_the_results": {"notes": ["Part of Sc 3d lies far down, among the s bands, which pull its lower mark down to −8.3 eV, so that isn't given as a value.", "Within 1.5 eV of the Fermi level the density of states, per eV and atom and averaged over about 0.1 eV, is highest (1.15) at the upper end of that range. Within 1.5 eV of the Fermi level it is lowest (0.13) at −0.75 eV."]}, "run_times": {"this_property": ["Our DFT code, r²SCAN single point with density of states (12 atoms, 500 k-points, 2,916-point k-mesh for the density of states): 65 s on 16 vCPUs (AMD EPYC)."]}}